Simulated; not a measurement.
{"formula": "AgIn(SeO4)2", "space_group": "C2/m", "property": "refractive index and optical absorption", "method": {"name": "r²SCAN by independent particles, moved to HSE06's gap, without excitons, local fields, phonons or spin–orbit coupling", "program": "dft", "known_error": "In our tests on 54 crystals with direct gaps over 1.2 eV, it missed the refractive index measured below the gap by 3% on average, while Abbe numbers were about a quarter too high, and absorption near the edge was often only half the measured."}, "notes": ["The onsets share the error of HSE06's gap. In our tests on 80 compounds of Cu or Ag, HSE06 missed the measured gap by 0.35 eV on average, and was usually too narrow.", "The remaining notes are on the crystal's structure and ground state.", "r²SCAN puts Cu's and Ag's filled d levels too high, so such a compound's gap is typically 0.8 to 1.5 eV too narrow, and can close."], "caution": "Some of these results are doubtful; see the notes after them.", "structure": {"cell": {"a": 8.428, "b": 5.609, "c": 7.409, "beta": 89.22}, "sites": [["Ag", "2a", 0, 0, 0], ["In", "2c", 0, 0, 0.5], ["Se", "4i", 0.3625, 0, 0.2715], ["O", "4i", 0.2494, 0, 0.4555], ["O", "4i", 0.273, 0, 0.0809], ["O", "8j", 0.021, 0.2602, 0.715]], "relaxed_in": "r²SCAN", "starting_structure": "a calculated one, made by putting other elements into a structure from the Materials Project or the Crystallography Open Database and relaxing it with the learned potential PET-OMat"}, "values": {"refractive_index_at_long_wavelengths": 1.8, "electronic_permittivity": 3.23, "refractive_index_at_589_nm": 1.83, "refractive_index_at_589_nm_by_polarisation": {"along b": 1.81, "at 36° from a": 1.81, "at 36° from c": 1.88}, "birefringence_at_long_wavelengths": 0.063, "birefringence_at_589_nm": 0.07, "abbe_number": 30, "onset_of_direct_absorption_at_1_per_μm_eV": 3.44, "onset_above_band_gap_eV": 0.62, "onset_of_direct_absorption_at_10_per_μm_eV": 5.19, "direct_absorption_at_589_nm_per_μm": 0, "efficiency_of_an_ideal_solar_cell_0.5_μm_thick_by_direct_absorption_percent": 1.7}, "ground_state": {"method": "r²SCAN", "program": "dft", "energy_above_hull_meV_per_atom": 1, "magnetic_order": "none"}, "notes_on_the_results": {"notes": ["Every transition is moved up by 1.34 eV, which makes the least direct gap 3.01 eV, as in HSE06. The band gap in HSE06 is 2.81 eV, and without phonons nothing is absorbed between the two.", "The transition across r²SCAN's least direct gap, at Γ, is forbidden or nearly so: its Kane energy 2|p|²/m is under 0.01 eV. The first transition at that point whose mean Kane energy is 1 eV or more lies 2.24 eV higher.", "Direct absorption that is under 1 per μm, but can still matter in a thick piece, begins at the least direct gap of 3.01 eV.", "Some polarisation reaches 1 per μm at 3.34 eV, and at 3.57 eV all of them do, a spread of 0.23 eV. The first polarisation lies at 24° from a and the last along b, 90° apart.", "Up to 10 eV, the mean ε₂, smoothed, has a peak of 2.8 at 8.7 eV.", "Sunlight (AM1.5G) offers 3.0 mA/cm² above the band gap of 2.81 eV, of which a film 500 nm thick on a mirror, with no reflection at its front, absorbs 0.8 by direct transitions. With only the radiative loss of a perfect absorber with that gap, a film's efficiency would be 1.7%.", "Spin–orbit coupling, which is left out, narrows the band gap by 0.05 eV, and may move the onsets by as much."]}, "run_times": {"this_property": ["HSE06 single point with band energies (12 atoms, 108 k-points, bands at 3 k-points): 35 s on 16 vCPUs (AMD EPYC).", "r²SCAN single point with independent-particle optics, 2 runs (12 atoms, 96 k-points): 16 s (1 k-point for the optics, 18 empty bands) and 2.0 min (38 empty bands) on 4 vCPUs (AMD EPYC).", "Together these used 18 vCPU-minutes."]}}